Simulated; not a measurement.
{"formula": "BaMg4Au", "space_group": "Pmma", "property": "orbital make-up of the electronic states", "method": {"name": "r²SCAN, with Löwdin's projections of the states", "program": "our DFT code", "known_error": "In our tests on 61 crystals, our DFT code and VASP agreed within 0.05 eV on a centre and 1 point on a share nine times in ten, but another choice of orbitals often changes a share by 10 to 60% of itself, and typically moves a centre by 0.1 eV, or by 0.3 for an early metal's d and 0.7 for a metal's p."}, "notes": ["Our DFT code projects the states on free atoms' orbitals, made orthogonal by Löwdin's method, and our own script averages over energy, so counts and shares are approximate.", "A shell's centre is the mean energy of the middle 80% of its filled states, over all its element's atoms, and its marks are the means around their 10% and 90% points. Its count includes its share of the bonds, so a formally empty shell has one too.", "Energies are from the Fermi level, and states are counted down to −12 eV, or −17 for Ba 5p. A shell may have gaps between its marks, so its centre is a mean and needn't be a level. Weight in a distant band can pull a mark far out, and the centre too.", "Densities of states are of both spins, and are converged to about 5%, except beside narrow peaks and in dips. Those at the Fermi level are averaged over about 0.1 eV, so beside a steep edge they take in its tail.", "The empty d shell of Ba is projected on for the shares, and not for the counts.", "The d shell of Ba is wide enough to take in part of the neighbours' states, so its weight at the Fermi level can be too high.", "These states are calculated without spin–orbit coupling, which would split Au 5d and Ba 5p."], "caution": "Some of these results are doubtful; see the notes after them.", "values": {"filled_shells": {"Ba 5p": {"electrons_per_atom": 6.0, "centre_eV": -14.01, "lower_mark_eV": -14.1, "upper_mark_eV": -13.9}, "Au 5d": {"electrons_per_atom": 9.8, "centre_eV": -5.15, "lower_mark_eV": -5.4, "upper_mark_eV": -4.8}}, "states_at_the_fermi_level_per_eV_per_atom": 0.63, "mean_states_per_eV_per_atom_in_ranges_from_the_fermi_level": {"−1.5 to 0 eV": 0.47, "−0.3 to 0 eV": 0.59, "0 to 0.3 eV": 0.57, "0 to 1.5 eV": 0.46}, "shares_at_the_fermi_level_percent": {"Ba 5d": 34, "Au 5d": 1, "the rest": 65}, "states_at_the_fermi_level_per_eV_per_atom_of_its_element": {"Ba 5d": 1.27, "Au 5d": 0.046}}, "structure": {"cell": {"a": 8.908, "b": 4.46, "c": 8.22}, "sites": [["Ba", "2e", 0.25, 0, 0.4082], ["Mg", "2a", 0, 0, 0], ["Mg", "2f", 0.25, 0.5, 0.0438], ["Mg", "4j", 0.0688, 0.5, 0.7267], ["Au", "2e", 0.25, 0, 0.8175]], "relaxed_in": "r²SCAN", "starting_structure": "a calculated one from the Alexandria database"}, "ground_state": {"method": "r²SCAN", "program": "our DFT code", "energy_above_hull_meV_per_atom": 15, "magnetic_order": "none"}, "notes_on_the_results": {"notes": ["Within 1.5 eV of the Fermi level the density of states, per eV and atom and averaged over about 0.1 eV, is highest (0.67) at +1.40 eV. Within 1.5 eV of the Fermi level it is lowest (0.25) at +1.05 eV.", "The rest of the states lies in shells that aren't named, such as most elements' outer s, or in no orbital, as between the atoms. At the Fermi level it is so large that the named shells are a poor description. Most metals' empty p shells aren't projected on, so their neighbours' counts and shares take in part of that weight."]}, "run_times": {"this_property": ["Our DFT code, r²SCAN single point with density of states, 2 runs (12 atoms, 160 k-points, 960-point k-mesh for the density of states): 33 to 35 s each on 16 vCPUs (AMD EPYC).", "Of these, the runs added for the analysis of the shells (methods run: r²SCAN) used 9.3 vCPU-minutes.", "Of these, the runs added for the analysis of the Fermi level (methods run: r²SCAN) used 8.8 vCPU-minutes.", "A calculation may also rest on runs that weren't added for it."]}}